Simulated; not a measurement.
{"formula": "Ag2ZnSiTe4", "space_group": "I-4", "property": "Seebeck coefficient against doping and temperature", "of": {"carriers": "electrons"}, "method": {"name": "Boltzmann equation at a constant relaxation time, on HSE06's bands with spin–orbit coupling, as our own script fitted them to its levels and r²SCAN's", "program": "The DFT code and BoltzTraP2 26.3.1", "known_error": "In our tests on 16 doped crystals with gaps under 1 eV in r²SCAN, it missed 66 measured coefficients by 20 μV/K in the median, and nine in ten by under 70."}, "notes": ["BoltzTraP2 interpolated the bands from 229 k-points that symmetry leaves distinct, and misses further points near the edges by about 1 meV.", "Each mass is that of one parabolic band with as many electrons and the same conductivity or Seebeck coefficient.", "The values without an axis are for grains of all orientations side by side.", "While one sign of carrier conducts, the coefficient depends on how the relaxation time changes with energy, and not on its length. The second set of values has scattering in proportion to the density of states, which in doped crystals missed measurements by more, nearly always falling short, and sometimes had the wrong sign.", "Doping only moves the Fermi level in the static crystal's bands, which is crude at 10²¹ per cm³. Phonon drag and polarons are left out, and whether the crystal can be so doped or so heated isn't calculated.", "The remaining notes are on the crystal's structure and ground state.", "r²SCAN+rVV10 puts Cu's and Ag's filled d levels too high, so such a compound's gap is typically 0.6 to 1.1 eV too narrow, and can close.", "With spin–orbit coupling a gap in r²SCAN+rVV10 is usually too narrow, so it needn't be nearer the real one than the gap without."], "values": {"net_doping_per_cm3": [1e+18, 1e+19, 1e+20, 1e+21], "seebeck_coefficient_microvolt_per_K": {"300 K": [-276, -153, -80, -33], "600 K": [-462, -283, -147, -64], "900 K": [-567, -374, -206, -87]}, "seebeck_coefficient_with_scattering_by_density_of_states_microvolt_per_K": {"300 K": [-181, -20, -11, 12], "600 K": [-308, -124, -15, 18], "900 K": [-403, -210, -54, 14]}, "seebeck_coefficient_by_axis_microvolt_per_K": {"a": {"300 K": [-280, -159, -84, -38], "600 K": [-472, -293, -156, -70], "900 K": [-579, -386, -217, -95]}, "c": {"300 K": [-268, -141, -70, -8], "600 K": [-440, -261, -123, -27], "900 K": [-534, -340, -171, -48]}}, "conductivity_over_relaxation_time_1e18_per_ohm_m_s": {"300 K": [0.17, 1.4, 8.4, 37], "600 K": [0.11, 0.97, 7.2, 36], "900 K": [0.071, 0.69, 5.8, 33]}, "conductivity_over_relaxation_time_by_axis_1e18_per_ohm_m_s": {"a": {"300 K": [0.17, 1.4, 9.2, 47], "600 K": [0.11, 1.0, 8.1, 45], "900 K": [0.079, 0.77, 6.7, 41]}, "c": {"300 K": [0.17, 1.3, 6.8, 16], "600 K": [0.093, 0.84, 5.5, 16], "900 K": [0.055, 0.53, 4.1, 15]}}, "undoped_seebeck_coefficient_microvolt_per_K": {"900 K": -162}, "undoped_seebeck_coefficient_with_scattering_by_density_of_states_microvolt_per_K": {"900 K": -522}, "undoped_seebeck_coefficient_by_axis_microvolt_per_K": {"a": {"900 K": -227}, "c": {"900 K": -8}}, "undoped_conductivity_over_relaxation_time_1e18_per_ohm_m_s": {"900 K": 0.00078}, "undoped_conductivity_over_relaxation_time_by_axis_1e18_per_ohm_m_s": {"a": {"900 K": 0.00083}, "c": {"900 K": 0.00069}}, "undoped_carriers_of_each_sign_per_cm3": {"900 K": 6400000000000000.0}, "fermi_level_above_the_conduction_band_bottom_eV": {"300 K": [0.0, 0.08, 0.2, 0.43], "600 K": [-0.11, 0.01, 0.16, 0.41], "900 K": [-0.27, -0.09, 0.11, 0.38]}, "conductivity_mass_in_electron_masses": {"300 K": [0.16, 0.21, 0.34, 0.77], "600 K": [0.27, 0.29, 0.39, 0.79], "900 K": [0.4, 0.41, 0.48, 0.86]}, "seebeck_mass_in_electron_masses": {"300 K": [0.18, 0.29, 0.6, 1.1], "600 K": [0.39, 0.45, 0.64, 1.1], "900 K": [0.59, 0.61, 0.73, 1.0]}, "highest_power_factor_over_relaxation_time_1e10_W_per_m_K2_s": {"300 K": 5.5, "600 K": 16, "900 K": 29}, "doping_at_that_power_factor_per_cm3": {"300 K": 7e+19, "600 K": 2e+20, "900 K": 3e+20}, "seebeck_coefficient_at_that_power_factor_microvolt_per_K": {"300 K": -93, "600 K": -123, "900 K": -135}, "with_a_coefficient_of_at_least_100_microvolt_per_K": {"highest_power_factor_over_relaxation_time_1e10_W_per_m_K2_s": {"300 K": 5.4}, "doping_at_that_power_factor_per_cm3": {"300 K": 6e+19}, "seebeck_coefficient_at_that_power_factor_microvolt_per_K": {"300 K": -101}}, "gap_of_these_bands_eV": 1.38}, "structure": {"cell": {"a": 6.303, "c": 11.816}, "sites": [["Ag", "2a", 0, 0, 0], ["Ag", "2c", 0, 0.5, 0.25], ["Zn", "2b", 0, 0, 0.5], ["Si", "2d", 0, 0.5, 0.75], ["Te", "8g", 0.2243, 0.2593, 0.6269]], "relaxed_in": "r²SCAN+rVV10", "starting_structure": "a calculated one, made by putting other elements into a structure from the Materials Project or the Crystallography Open Database and relaxing it with the learned potential PET-OMat"}, "ground_state": {"method": "r²SCAN+rVV10", "program": "dft", "energy_above_hull_meV_per_atom": 1, "magnetic_order": "none"}, "notes_on_the_results": {"notes": ["The bands are r²SCAN's, corrected by a fit to HSE06's own levels at 36 k-points. Near the edges the fit misses a point that is left out of it by about 1 meV, on average.", "The bands have a gap of 1.38 eV, against a gap of 0.95 eV in r²SCAN with spin–orbit coupling.", "Within 0.3 eV of their bottom, the conduction bands have minima at Γ (one valley) and at the zone-boundary point k = (0.5, 0.5, 0) (2 valleys, 0.11 eV higher). Here k is in the reciprocal axes of the conventional cell. Valleys with a barrier of under 15 meV between them count as one.", "The undoped values hang on the gap, and the coefficient above all on the assumption that electrons and holes have the same relaxation time. At 900 K they hold only for a perfect crystal, since a real one's defects can outnumber so few carriers. At 300 and 600 K the gap is too wide for the sums to give them.", "The highest power factor is sought among the dopings of 10¹⁷ to 10²¹ per cm³ that give the coefficient the carriers' own sign, and leave the Fermi level within 0.5 eV of the gap. At 300 K its coefficient is under 100 μV/K in size, so the carriers' own conduction of heat would leave a poor thermoelectric."]}, "run_times": {"this_property": ["r²SCAN single point (8 atoms, 36 k-points): 6 s on 4 vCPUs (Intel Xeon 6975P-C).", "r²SCAN single point (8 atoms, 200 k-points): 9 s on 16 vCPUs (Intel Xeon).", "r²SCAN single point with band energies, 2 runs (8 atoms, 36 k-points): 11 s (bands at 18 k-points) and 20 s (bands at 62 k-points) on 4 vCPUs (Intel Xeon Platinum 8488C).", "r²SCAN+SOC single point with band energies, 4 runs (8 atoms, 36 k-points): from 15 s (bands at 18 k-points) to 54 s (bands at 112 k-points) on 16 vCPUs (AMD EPYC), summing to 2.4 min.", "r²SCAN+SOC single point with band energies (8 atoms, 36 k-points, bands at 5 k-points): 26 s on 4 vCPUs (AMD EPYC).", "Gaussian-process model of a hybrid's correction to the bands, 3 runs: 2 s each on 4 vCPUs, summing to 6 s.", "HSE06+SOC single point with band energies, 2 runs (8 atoms, 16 k-points, light settings): 4.0 min (bands at 13 k-points) and 4.7 min (bands at 18 k-points) on 16 vCPUs (AMD EPYC).", "BoltzTraP2, band interpolation and Boltzmann transport (8 atoms, 10 bands, 229 irreducible k-points): 16 s on 4 vCPUs (Intel Xeon).", "BoltzTraP2, band interpolation and search for valleys (8 atoms, 10 bands, 229 irreducible k-points): 15 s on 4 vCPUs (Intel Xeon).", "Together these used 3.1 vCPU-hours."]}}